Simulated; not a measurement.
{"formula": "Sc2MgCo5B2", "space_group": "P4/mbm", "property": "orbital make-up of the electronic states", "method": {"name": "r²SCAN, with Löwdin's projections of the states", "program": "our DFT code", "known_error": "In our tests on 61 crystals, our DFT code and VASP agreed within 0.05 eV on a centre and 1 point on a share nine times in ten, but another choice of orbitals often changes a share by 10 to 60% of itself, and typically moves a centre by 0.1 eV, or by 0.3 for an early metal's d and 0.7 for a metal's p."}, "notes": ["Our DFT code projects the states on free atoms' orbitals, made orthogonal by Löwdin's method, and our own script averages over energy, so counts and shares are approximate.", "A shell's centre is the mean energy of the middle 80% of its filled states, over all its element's atoms, and its marks are the means around their 10% and 90% points. Its count includes its share of the bonds, so a formally empty shell has one too.", "Energies are from the Fermi level, and states are counted down to −12 eV, or −17 for Sc 3d and B 2p. A shell may have gaps between its marks, so its centre is a mean and needn't be a level. Weight in a distant band can pull a mark far out, and the centre too.", "Densities of states are of both spins, and are converged to about 5%, except beside narrow peaks and in dips. Those at the Fermi level are averaged over about 0.1 eV, so beside a steep edge they take in its tail.", "The rest of the states lies in shells that aren't named, such as most elements' outer s, or in no orbital, as between the atoms. Most metals' empty p shells aren't projected on, so their neighbours' counts and shares take in part of that weight.", "The d shell of Sc is wide enough to take in part of the neighbours' states, so its weight in the filled states and at the Fermi level can be too high.", "The remaining notes are on the crystal's structure and ground state.", "r²SCAN puts the magnetic metals Cr, Fe and Co too low in energy beside many of their compounds, so one that has been made can seem unstable, most of all where that element is among its competing phases.", "r²SCAN can give a metal moments that are too large, or that the real one lacks, and can choose the wrong order."], "values": {"filled_shells": {"Sc 3d": {"electrons_per_atom": 1.9, "centre_eV": -2.11, "lower_mark_eV": -5.3, "upper_mark_eV": -0.5}, "Co 3d": {"electrons_per_atom": 7.9, "centre_eV": -1.7, "lower_mark_eV": -3.7, "upper_mark_eV": -0.6}, "B 2p": {"electrons_per_atom": 2.8, "centre_eV": -3.86, "lower_mark_eV": -5.9, "upper_mark_eV": -1.2}}, "states_at_the_fermi_level_per_eV_per_atom": 0.41, "mean_states_per_eV_per_atom_in_ranges_from_the_fermi_level": {"−1.5 to 0 eV": 1.56, "−0.3 to 0 eV": 0.53, "0 to 0.3 eV": 0.35, "0 to 1.5 eV": 0.46}, "shares_at_the_fermi_level_percent": {"Co 3d": 54, "Sc 3d": 21, "B 2p": 7, "the rest": 18}, "states_at_the_fermi_level_per_eV_per_atom_of_its_element": {"Sc 3d": 0.42, "Co 3d": 0.45, "B 2p": 0.14}}, "structure": {"cell": {"a": 8.867, "c": 2.939}, "sites": [["Sc", "4g", 0.1765, 0.6765, 0], ["Mg", "2a", 0, 0, 0], ["Co", "2c", 0, 0.5, 0.5], ["Co", "8j", 0.0698, 0.2296, 0.5], ["B", "4g", 0.3799, 0.8799, 0]], "relaxed_in": "r²SCAN", "starting_structure": "a calculated one from the Alexandria database"}, "ground_state": {"method": "r²SCAN", "program": "our DFT code", "energy_above_hull_meV_per_atom": 56, "magnetic_order": "ferrimagnetic", "kind_of_order_is_decided_in_this_method": false}, "notes_on_the_results": {"notes": ["Within 1.5 eV of the Fermi level the density of states, per eV and atom and averaged over about 0.1 eV, is highest (2.33) at −0.90 eV. It stays above half of that from −2.33 to −0.43 eV, which reaches beyond those 1.5 eV. Within 1.5 eV of the Fermi level it is lowest (0.20) at +0.50 eV."]}, "run_times": {"this_property": ["Our DFT code, r²SCAN single point with density of states (20 atoms, 192 k-points, 1,408-point k-mesh for the density of states, spin-polarised): 3.4 min on 16 vCPUs (AMD EPYC)."]}}